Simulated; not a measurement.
{"fragment": "CH3N(CH3)CH2CH2NCH3", "formula": "C5H13N2", "face": "NiSi(111)", "about": "Part of a network of reactions for the thermal atomic layer deposition of NiSi on itself. The slab was cut from the crystal at rev-vdW-DF2's lattice (a = 5.156, b = 3.364, c = 5.600 Å), and is 8.2 Å thick, with its lowest 57% of atoms held and Ni and Si outermost. In rev-vdW-DF2 it had the lowest surface energy, by only 1 to 3%, of 39 endings of 9 low-index faces that aren't polar, each in its smallest cell, at chemical potentials midway between those of the film's equilibria with its two neighbouring solids. In rev-vdW-DF2's tests of this slab with Cl, CO and an adatom, a finer k-mesh than the energies' moved an energy of adsorption by up to 0.01 eV (0.8%), a wider cell (where the site was the same) by 0.009 eV (0.7%), and more held layers by 0.03 eV (2.3%), where the percentages are of those energies' mean size.", "method": "Plane-wave PAW DFT. rev-vdW-DF2 made the structures and vibrations, from starts that learned potentials proposed, and r²SCAN+rVV10, optB88-vdW and RPBE are single points on those structures. optB88-vdW is close kin to rev-vdW-DF2, so their agreement shows little, and RPBE has no dispersion, so it binds large fragments too weakly. A star marks what is adsorbed. Each fragment is alone in its cell on a clean face, where a film that grows is crowded and rough. Energies are electronic, with no zero-point energy unless they say so. The slab is Ni42Si48, with its lowest 51 atoms held, in a cell of 1.16 nm² by 25 Å, with a dipole correction. Its k-mesh is 2×2 shifted for structures and 3×3 shifted for energies, which are extrapolated from a Gaussian smearing of 0.2 eV. Each energy had a search for lower electronic states. rev-vdW-DF2's also tested for a magnet, and the other methods have spin only where it found one. Free molecules and solids were relaxed in rev-vdW-DF2 too, in cells and meshes of their own, and each method has one cutoff for them and the slab. Atoms count as bonded within 1.22 times the sum of their covalent radii plus 0.1 Å, and hollows of different stacking aren't told apart. Wavenumbers are with the slab held still, so by the reduced mass the stretch of a bond to one of its atoms is too low, by up to about half where that atom is much the lighter.", "search": "The learned potential PET-MAD relaxed 112 starts, which were made by docking it at random sites. It then tried 96 changes to the lowest. Another learned potential relaxed 144 more starts. DFT relaxed 5 of the proposed structures.", "known_errors": ["Against 9 binding energies of H, O and small molecules on Ru, Rh and Ir, derived from measurements, the mean absolute error was 0.33 eV (29% of the mean size) in rev-vdW-DF2, 0.49 (43%) in r²SCAN+rVV10, 0.33 (29%) in optB88-vdW and 0.29 (25%) in RPBE. In rev-vdW-DF2, all of them were too strong. RPBE's error is mostly that of NH₃ and two alkanes, which it binds too weakly or not at all. In rev-vdW-DF2, 7 differences between them of over 0.2 eV (0.61 on average) were 25% off, and 100% had the right sign. So rev-vdW-DF2 missed our pass mark (0.2 eV and 25%, with differences under 50% off and 85% right in sign). Trends between faces are barely tested. No measured case had a halogen, a precursor or a large ligand, or was on Mo or a compound.", "A random 75 early fragments were searched again, about three times as hard and from another seed. In rev-vdW-DF2 that found a state over 0.1 eV lower (3% of a mean formation energy) in 6 of them, by at most 0.8 eV. The larger ones among them had had about 50 to 65 starts on PET-MAD, where later ones have 112."], "first_starts_that_became_something_else_on_PET-MAD": {"CH3N(CH3)CH2CHNCH3* + H*": 10, "CH3N(CH3)CH2CH2NCH2* + H*": 5}, "formation_energy_eV": {"reaction": "5 CH4(g) + 2 NH3(g) → CH3N(CH3)CH2CH2NCH3* + 6.5 H2(g)", "rev-vdW-DF2": 3.06, "r²SCAN+rVV10": 3.49, "optB88-vdW": 2.92, "RPBE": 5.72, "range": "2.80 eV, 74% of their mean size (0.57 eV without RPBE)", "signs": "agree"}, "in_rev-vdW-DF2": {"bonded": "N to 1 Si (×2)", "bonds_to_the_slab_Å": {"N5–Si(s)": [1.75], "N12–Si(s)": [2.22]}, "own_bonds_Å": {"C1–N5": 1.45, "N5–C6": 1.45, "C6–C9": 1.54, "C9–N12": 1.49, "N12–C13": 1.48, "N12–C17": 1.48}, "bader_charge_e": -0.73, "bader_charges_e": {"C1": 0.34, "N5": -1.42, "C6": 0.36, "C9": 0.28, "N12": -1.03, "C13": 0.28, "C17": 0.28}, "work_function_eV": {"clean": 4.92, "with_it": 3.63}, "largest_move_of_a_slab_atom_Å": 0.18, "poses_and_their_eV_above_it_on_the_structures_mesh": [["N to 1 Si (×2)", 0.0], ["N to 1 Si (×2)", 0.09], ["N to 1 Si (×2)", 0.11], ["N to 1 Si (×2)", 0.21], ["N to 1 Si", 0.25]], "structure_Å": "C1 0.00 0.00 2.43; H2 0.07 0.89 1.79; H3 0.55 0.21 3.37; H4 -1.07 -0.15 2.67; N5 0.58 -1.15 1.76; C6 0.67 -2.32 2.61; H7 1.39 -3.03 2.15; H8 1.09 -2.03 3.59; C9 -0.68 -3.03 2.84; H10 -1.50 -2.38 2.46; H11 -0.86 -3.20 3.92; N12 -0.83 -4.35 2.17; C13 -2.19 -4.86 2.45; H14 -2.94 -4.16 2.06; H15 -2.32 -5.84 1.96; H16 -2.33 -4.98 3.54; C17 0.16 -5.31 2.73; H18 0.05 -5.33 3.83; H19 -0.04 -6.31 2.33; H20 1.18 -5.02 2.45; Si(s) 1.02 -1.23 0.07; Si(s) -0.53 -4.18 -0.03"}, "run_times": ["a search for a fragment's poses with the learned potential PET-MAD (110 atoms): 1,331 s on 16 vCPUs (AMD EPYC).", "relaxations with a learned potential, and not DFT (110 atoms): 28 s on one shared H100.", "rev-vdW-DF2 relaxation of a slab, 6 runs (90 to 110 atoms): 40 to 372 s each on 16 vCPUs (AMD EPYC).", "rev-vdW-DF2 single point on a slab, with a search for lower electronic states, 3 runs (90 to 110 atoms): 27 to 353 s each on 16 vCPUs (AMD EPYC).", "r²SCAN+rVV10 single point on a slab, with a search for lower electronic states, 2 runs (90 to 110 atoms): 126 to 201 s each on 16 vCPUs (AMD EPYC).", "optB88-vdW single point on a slab, with a search for lower electronic states, 2 runs (90 to 110 atoms): 44 to 97 s each on 16 vCPUs (AMD EPYC).", "RPBE single point on a slab, with a search for lower electronic states, 2 runs (90 to 110 atoms): 29 to 62 s each on 16 vCPUs (AMD EPYC).", "rev-vdW-DF2 force constants of an adsorbate by finite differences in the DFT code, 4 runs (110 atoms): 476 to 801 s each on 16 vCPUs (AMD EPYC)."]}